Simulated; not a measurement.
{"formula": "PdCu6Zn2", "space_group": "C2/m", "property": "optical response and colour of a metal", "method": {"name": "r²SCAN", "program": "dft", "known_error": "In our tests on 21 metals, its reflectance near 633 nm missed the measured one by 4 percentage points in the median, but by 19 to 28 in copper, TiN and AuAl₂, and in an earlier test by 38 in VN."}, "notes": ["The spectrum is that of independent particles, without local fields or spin–orbit coupling. The free electrons' damping isn't calculated, but taken as 0.1 eV. The transitions between bands are smeared by 0.1 eV, and their lifetimes, which would smooth peaks and dips, are left out.", "A reflectance is a flat surface's at normal incidence, and the colour is that of its mirror reflection in daylight. They and ε are means over polarisations. The film is free-standing and has that mean ε, and the sunlight is AM1.5G. The sphere is far smaller than the wavelength, and a value for a range is a mean over photon energy.", "r²SCAN puts the filled d bands of Cu too high, so any transitions from them begin too low, in a true metal by some tenths of an eV.", "The lowest plasmon is taken as the first energy at which ε₁ rises through zero with an ε₂ under 2, or under 5 if that zero is sharp. The strongest peak of energy loss can lie far higher. Over 8 eV ε₁ often grazes zero, so the plasmon can be many eV wide, and another zero could have counted. Its energy hasn't been tested against measurement."], "structure": {"cell": {"a": 8.214, "b": 3.661, "c": 7.764, "beta": 108.87}, "sites": [["Pd", "2a", 0, 0, 0], ["Cu", "4i", 0.0021, 0, 0.3413], ["Cu", "4i", 0.3343, 0, 0.4459], ["Cu", "4i", 0.3355, 0, 0.1191], ["Zn", "4i", 0.3289, 0, 0.7732]], "relaxed_in": "r²SCAN", "starting_structure": "a calculated one from the Alexandria database"}, "values": {"unscreened_plasma_energy_of_free_electrons_eV": 7.85, "least_unscreened_plasma_energy_over_polarisations_eV": 6.55, "polarisation_of_plasmon_and_onset": "in the direction in which the crystal conducts best", "lowest_plasmon_eV": 10.24, "interband_onset_eV": null, "reflectance_percent": {"450 nm": 55, "550 nm": 66, "633 nm": 81, "650 nm": 84}, "permittivity_at_633_nm": {"ε1": -12, "ε2": 5.6}, "interband_ε2": {"0.5 eV": 76, "0.75 eV": 32, "1 eV": 15, "1.25 eV": 6.9, "1.5 eV": 4.1, "2 eV": 5.0, "3 eV": 6.7, "5 eV": 6.7}, "plasmonic_quality_−ε1/ε2_at_633_nm": 2.2, "colour_CIELAB": {"L*": 86, "a*": 5, "b*": 12, "C*": 13}, "sunlight_absorbed_by_an_opaque_piece_percent": 20, "daylight_through_a_10_nm_film_percent": 44, "width_of_hyperbolic_range_eV": 0.0, "absorption_of_a_small_sphere_in_water_um2_per_um3": {"400 to 700 nm": 29, "700 to 1350 nm": 1.1}, "mean_interband_ε2_from_800_to_2500_nm": 21}, "ground_state": {"method": "r²SCAN", "program": "dft", "energy_above_hull_meV_per_atom": 36, "magnetic_order": "none"}, "notes_on_the_results": {"notes": ["The free electrons' plasma energy is 7.85 eV (8.5 nearly perpendicular to the bc plane, 8.4 along b and 6.5 at 6° from c). The plasmon is given for light polarised in the direction in which the crystal conducts best. With the transitions between bands, the lowest plasmon lies at 10.24 eV, where that polarisation's ε₁ rises through zero and ε₂, with the free electrons' part, is 1.9.", "Up to 8 eV, the mean ε₂ of the transitions between bands has a local peak of 7.3 at 4.0 eV. For light polarised in the direction in which the crystal conducts best, the ε₂ of the transitions between bands is already over 1 at 0.3 eV, the lowest energy that is looked at, so no onset is given. A clear window, in which it stays under 1 just above the plasmon, is looked for only where the plasmon lies under 5 eV.", "The absorption of a small sphere of it in water has no strong, clear peak between 0.5 and 5 eV, but rises to 75 μm² per μm³ by 5 eV. The sphere's plasmon needs ε₁ near −3.5 and a small ε₂."]}, "run_times": {"this_property": ["r²SCAN single point with independent-particle optics (9 atoms, 576 k-points, 288-point k-mesh for the optics, 121 bands, k·p interpolation between the k-points): 5.5 min on 4 vCPUs (Intel Xeon)."]}}